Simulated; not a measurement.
{"formula": "PdPt5Sb2", "space_group": "Pbam", "property": "plasma frequency and Fermi velocity", "method": {"name": "r²SCAN", "program": "The DFT code and BoltzTraP2 26.3.1", "known_error": "In our tests on 28 metals, its plasma frequencies missed the measured ones by 13% in the median and were mostly too high, most of all in the magnets Fe and FeSn, at 1.7 and 2.6 times the measured."}, "notes": ["BoltzTraP2 interpolated the bands from 912 irreducible k-points. The sums over the Fermi surface are at 300 K, without spin–orbit coupling. The plasma frequency is Drude's, unscreened. All electrons are taken to have one mean free path λ, which isn't calculated. Correlations that make electrons heavier are left out."], "values": {"plasma_frequency_eV": 3.63, "rms_fermi_velocity_1e5_m_per_s": 4.27, "resistivity_times_mean_free_path_1e-16_ohm_m2": 16.7, "lowest_plasma_frequency_eV": 3.4, "highest_plasma_frequency_eV": 4.04, "resistivity_times_mean_free_path_along_best_axis_1e-16_ohm_m2": 12.4, "resistivity_times_mean_free_path_along_worst_axis_1e-16_ohm_m2": 20.8}, "structure": {"cell": {"a": 5.427, "b": 13.879, "c": 3.64}, "sites": [["Pd", "2a", 0, 0, 0], ["Pt", "2c", 0, 0.5, 0], ["Pt", "4g", 0.0598, 0.2662, 0], ["Pt", "4h", 0.2286, 0.1312, 0.5], ["Sb", "4h", 0.2451, 0.3843, 0.5]], "relaxed_in": "r²SCAN", "starting_structure": "a calculated one from the Alexandria database"}, "ground_state": {"method": "r²SCAN", "program": "dft", "energy_above_hull_meV_per_atom": 101, "magnetic_order": "none"}, "notes_on_the_results": {"notes": ["The plasma frequency is 4.04 eV along a, 3.40 along c and 3.40 along b, with a root mean square of 3.63. On their own k-mesh, these sums have 0.47 states per eV and atom at the Fermi level.", "The resistivity times λ is 12.4 × 10⁻¹⁶ Ω m² along a, 19.5 along c and 20.8 along b, with a harmonic mean of 16.7."]}, "run_times": {"this_property": ["r²SCAN single point with band energies, 8 runs (16 atoms, 160 k-points): from 16 s (bands at 357 k-points) to 88 s (bands at 320 k-points) on 16 vCPUs, summing to 5.9 min.", "BoltzTraP2, band interpolation and Boltzmann transport, 4 runs (16 atoms, 8 bands): from 3 s (64 irreducible k-points) to 8 s (912 irreducible k-points) on 4 vCPUs (AMD EPYC), summing to 18 s.", "Together these used 96 vCPU-minutes."]}}